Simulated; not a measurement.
{"formula": "YTaO4", "space_group": "P2/c", "property": "point defect", "of": {"defect": "Y on Ta's site"}, "method": {"name": "HSE06 supercell at one k-point, with the atoms held where r²SCAN left them after a search in PBEsol, and corrected for its size", "program": "VASP 6.6.1, with our DFT code for the band gap and the permittivities, and pydefect 0.10.1 for the correction", "known_error": "This sort of defect wasn't checked systematically, but donors' levels deeper than 0.1 eV were 0.3 eV from measured ones on average, and anion vacancies' 0.5 eV; it binds localised holes less deeply than our study in r²SCAN, by up to 2 eV in the widest gaps."}, "notes": ["Charges from +2 to −2 were calculated, in a supercell of 72 atoms whose images lie 9.5 Å apart. There, at one mean-value k-point, away from Γ, VASP relaxed 13 defect structures with PBEsol, and then, with r²SCAN, the best at each charge that the defect held. A relaxation stops, often at its first step in the second functional, once it is predicted to gain under 4 meV more in the first or 8 meV in the second, and that gain is counted. One that runs out of steps may have up to 50 meV left. The size correction (after Kumagai and Oba) uses a static permittivity of 13 to 21 by axis.", "This Y has no valence electron left to give once the defect's charge is −2, so at 0 the further holes are on the host's atoms, some of which may have formed a new bond. Only the nearest neighbours are listed, so longer bonds may be left out.", "In such a compound of Ta, HSE06's gap may be too wide as well as too narrow, and the levels' depths err with it.", "The remaining notes are on the crystal's structure and ground state.", "In a wide-gap oxide of Ti, V, Nb, Ta, Mo or W, the gap in r²SCAN is typically 0 to 15% below the measured edge of absorption, by our tests."], "caution": "Some of these results are doubtful; see the notes after them.", "structure": {"cell": {"a": 5.115, "b": 5.459, "c": 5.305, "beta": 96.46}, "sites": [["Y", "2e", 0, 0.234, 0.25], ["Ta", "2f", 0.5, 0.6947, 0.25], ["O", "4g", 0.2512, 0.0841, 0.5994], ["O", "4g", 0.2683, 0.4367, 0.9925]], "relaxed_in": "r²SCAN", "starting_structure": "a measured one from the Crystallography Open Database"}, "values": {"host_band_gap_eV": 5.67, "stable_charges": [0, -1, -2], "further_charges_may_be_stable": true, "transition_levels": [{"charges": "0/-1", "above_valence_band_eV": 1.12, "below_conduction_band_eV": 4.56}, {"charges": "-1/-2", "above_valence_band_eV": 1.41, "below_conduction_band_eV": 4.27}]}, "ground_state": {"method": "r²SCAN", "program": "our DFT code", "energy_above_hull_meV_per_atom": 0, "magnetic_order": "none"}, "notes_on_the_results": {"notes": ["VASP then ran HSE06 on four of the defect's structures and on the perfect cell, with the atoms held. Those are the states that were stable in r²SCAN or might become so, and the hybrid hasn't tested any other charge. The valence-band top is the perfect cell's highest level, moved by r²SCAN's step from its k-point to the true top, and the gap of 5.7 eV is HSE06's by our DFT code. These values leave out spin–orbit coupling, which narrows the ground state's gap by 0.03 eV.", "As the Fermi level rises through the gap, the defect's charge goes from 0 to −1, then −2. (0/−1) lies 1.12 eV above the valence-band top and 4.56 eV below the conduction-band bottom. (−1/−2) lies 1.41 eV above the valence-band top and 4.27 eV below the conduction-band bottom. No positive state was found to be stable in the gap.", "Counting from the valence-band top, the study from r²SCAN's energies, in the same gap, has (0/−1) unsettled at 0.67 eV; (−1/−2) at 1.68 eV. That study's energy at a charge of −1 isn't plain r²SCAN's, whose self-interaction tends to spread a carrier. The trapped hole's energy is taken from its orbital, as calculated in the same structure without that carrier.", "At a charge of −2, it has 6 O at 2.09 to 2.39 Å, where Ta had 6 O at 1.87 to 2.21 Å. At a charge of −1, with one unpaired electron and 72% of the atoms' spin on one O, it has 6 O at 2.08 to 2.40 Å, where Ta had 6 O at 1.87 to 2.21 Å. At a charge of 0, it has 6 O at 2.14 to 2.23 Å, where Ta had 6 O at 1.87 to 2.21 Å, and 2 O atoms have moved 1.1 Å off their sites.", "At a charge of 0, HSE06 leaves a force of 0.9 eV/Å, net of any in the perfect cell, on an atom, so that state might gain up to some tenths of an eV by relaxing. With self-interaction taken out, the study in r²SCAN traps a hole 1.68 eV from the valence-band top, at a charge of −1. Methods can differ by half an eV or more on such a carrier, even on one structure.", "At a charge of +1, r²SCAN's own state would be stable. It is left out, since this method can't put a further hole's energy on the same footing as the trapped first one's, so the defect may well turn positive."]}, "run_times": {"this_property": ["Our DFT code, r²SCAN single point (12 atoms, 72 k-points): 7 s on 4 vCPUs (AMD EPYC).", "Our DFT code, HSE06 single point with band energies (12 atoms, 40 k-points, bands at 4 k-points): 84 s on 16 vCPUs (Intel Xeon).", "Our DFT code, r²SCAN single point with band energies (12 atoms, 126 k-points, bands at 4 k-points): 8 s on 4 vCPUs (AMD EPYC).", "Our DFT code, r²SCAN DFPT Γ-point phonons, permittivity and Born charges with their ground state (12 atoms, 72 k-points, further k-points of its own for the field's response): 16 s on 16 vCPUs (AMD EPYC).", "pydefect, finite-size charge corrections, 23 runs: 2 to 7 s each on 4 vCPUs, summing to 62 s.", "Its runs, timed or not, include those on the perfect crystal, and the semilocal search for the defect's structures."]}}